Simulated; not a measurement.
{"material": "amorphous SiO₂/largely crystalline HfO₂ with an oxide layer of 75% Tl and 25% Ti", "family": "dipole layers between amorphous silica and largely crystalline hafnia", "design": {"dopant": "Tl", "codopant": "Ti", "share": 25}, "added_cations_1e14_per_cm2": {"Ti": 1.81, "Tl": 5.44}, "method": "Learned potentials made this structure. NEP89 quenched the two films, and PET-MAD relaxed them, and then, with every mass set to 25 u, melted the middle of the stack at 5000 K, held it at 3200 K for 4.5 ps, cooled it to 1400 K in 9 ps and then to 100 K, and relaxed it. r²SCAN at 500 eV (PAW, Γ point, dipole correction) then relaxed it for up to 12 steps, towards 0.12 eV/Å. Atoms tagged 0 stayed where the potentials put them, and those tagged 2 moved as one body. The undoped stacks' and crystalline oxides' values were calculated beforehand in the DFT code, with the same PAW files. A threshold shift is the vacuum step of a blank, which is the same stack with a layer of HfO₂, less this stack's.", "check_against_measurements": "This method missed its check: for six elements, differences between mean shifts were 0.32 V off, where 0.25 was allowed and predicting no change gives 0.44. That supports a large change's direction, and not its size. The other quantities are unchecked. Measured with Ti alone, in other stacks: about +0.25 V for 1 nm of its oxide (Maeng et al., Applied Physics Letters 96, 082905, 2010). No measured shift was compared for Tl.", "limits": "There is no silicon channel, gate metal or fixed charge, and the layer was put at the interface by hand. The potentials have no explicit long-range electrostatics. PET-MAD's energies favour large dipoles more than r²SCAN's do, so it probably exaggerates differences between layers. The slab's free faces can set its gap. The melt's height is fixed by an assumed volume for each oxide, which the added thickness mostly repeats.", "note": "This is one small glass. Its step scatters from glass to glass by 0.6 to 1.2 V, depending on the layer, so only the mean of many is a prediction. A state's shares are as the DFT code divides it among the atoms, and another division would give other shares.", "zero_of_the_shifts": "The blank only adds HfO₂ to HfO₂, which should shift nothing, yet its vacuum step lies 0.26 ± 0.05 V from that of the stack with no layer, for an unknown cause. So the zero of these shifts is unsure by about that much, and those from the blank were mostly more negative than the measured ones.", "threshold_shift_of_all_cells_V": {"mean": -0.962, "standard_error": 0.072, "cells": 125, "mean_from_the_stack_with_no_layer": -0.69}, "r2SCAN": {"vacuum_step_hafnia_less_silica_eV": -0.19, "slab_gap_eV": 2.664, "highest_filled_state_shares": {"O": 0.58, "Si": 0.02, "Hf": 0.01, "Tl": 0.38, "Ti": 0.02}, "lowest_empty_state_shares": {"O": 0.2, "Si": 0.02, "Hf": 0.0, "Tl": 0.0, "Ti": 0.77}, "threshold_shift_V": -0.778, "largest_force_left_eV_per_angstrom": 0.092, "dopants": {"Ti": {"effective_coordination_number": 4.34, "oxygen_bond_angstrom": 1.85, "share_of_its_oxygens_on_Si": 0.56, "share_of_its_oxygens_on_Hf": 0.33}, "Tl": {"effective_coordination_number": 4.09, "oxygen_bond_angstrom": 2.68, "share_of_its_oxygens_on_Si": 0.65, "share_of_its_oxygens_on_Hf": 0.3}}, "Si_O_Si_bridges": 44, "oxygens_on_one_Si": 8, "O_O_bonds": 0}, "structure_from_the_learned_potentials": {"cell_angstrom": [10.5, 10.5, 29.0], "elements": "O O O Si O O Si O O Si Si Si O O Si Si O Si O Si O Si Si Si O O Si O Si O O O Si Si O O Si O O Si O O Si O O O O O O O O O O Si O Si Si O O Si O O O O O O O O Si O O O O Hf Hf O O O O O O O O Hf Hf O O Hf O O O Hf O O O O Hf Hf O O O O Hf O Hf O O O Hf O Hf Hf O O O O O Hf Hf Hf O O O Hf Hf O O Hf O Hf O O O Hf O Hf O O O O Hf O Hf O O O Tl O Tl O Ti O Tl O Tl Tl O Ti Tl", "tags": "011011110011110001000010000011011101011110111101000011001110011110001010212112212221211212111111112222111222212212111221122122111222221121122211111111111111111", "positions_angstrom": [[9.99, 1.163, 5.28], [6.863, 0.962, 10.71], [5.364, 8.685, 14.407], [6.334, 0.602, 7.07], [10.297, 8.101, 9.189], [6.474, 2.254, 16.358], [7.614, 4.095, 11.736], [0.55, 9.341, 11.272], [8.33, 4.993, 7.772], [7.31, 4.896, 9.036], [0.188, 1.48, 9.058], [3.748, 7.541, 9.266], [8.427, 9.272, 10.507], [2.47, 0.545, 11.328], [10.016, 8.405, 7.66], [2.273, 7.023, 6.89], [2.165, 5.665, 5.992], [6.042, 6.562, 11.095], [5.89, 4.426, 8.356], [10.462, 2.546, 6.069], [2.137, 4.033, 8.061], [7.879, 7.685, 5.846], [2.557, 4.257, 12.439], [8.198, 4.75, 6.155], [9.816, 9.944, 7.159], [5.176, 10.099, 6.518], [4.969, 8.501, 6.74], [7.59, 0.715, 6.051], [6.548, 1.35, 12.245], [7.076, 6.322, 9.81], [8.616, 7.689, 7.284], [5.028, 1.888, 12.345], [10.364, 5.494, 11.543], [9.837, 8.434, 10.687], [2.608, 6.528, 8.415], [7.673, 3.764, 10.129], [9.007, 10.452, 5.834], [2.586, 2.672, 12.962], [2.746, 4.196, 10.732], [7.905, 0.159, 9.787], [4.423, 9.824, 12.231], [3.49, 7.952, 6.295], [4.284, 9.47, 15.433], [9.849, 7.063, 11.554], [9.225, 1.058, 9.584], [6.807, 10.455, 13.064], [8.546, 9.016, 5.083], [9.054, 4.704, 12.086], [6.987, 0.029, 8.434], [0.841, 7.789, 6.939], [8.214, 6.169, 5.312], [1.482, 3.083, 5.708], [4.547, 6.714, 10.417], [5.712, 9.162, 12.898], [6.249, 7.796, 6.002], [5.566, 3.624, 6.957], [1.549, 4.076, 9.615], [2.346, 0.362, 18.298], [1.209, 0.206, 9.086], [2.477, 4.132, 6.476], [10.492, 2.224, 7.652], [7.422, 2.705, 12.585], [6.295, 7.88, 12.022], [2.826, 8.749, 9.862], [1.052, 5.025, 12.537], [5.664, 2.043, 7.27], [4.088, 3.887, 6.329], [4.992, 8.235, 8.328], [1.816, 9.916, 10.402], [6.736, 4.058, 5.908], [0.386, 5.168, 10.01], [9.41, 3.754, 5.725], [3.535, 0.407, 21.904], [8.881, 0.403, 19.746], [2.122, 5.664, 22.388], [10.288, 3.872, 18.066], [2.328, 7.451, 18.331], [8.743, 2.166, 23.868], [8.745, 9.161, 23.869], [2.31, 3.908, 18.36], [1.007, 0.415, 22.103], [6.258, 3.916, 22.104], [0.685, 9.165, 23.915], [6.313, 5.7, 18.74], [10.039, 0.414, 23.495], [10.144, 5.666, 19.886], [2.396, 5.677, 20.2], [2.123, 9.164, 22.389], [7.66, 4.076, 18.296], [8.744, 5.666, 23.87], [5.101, 7.267, 18.221], [9.032, 3.908, 19.789], [7.629, 2.212, 20.195], [7.364, 0.395, 18.311], [4.896, 5.657, 20.171], [4.828, 1.95, 19.45], [3.734, 7.388, 19.762], [6.471, 2.384, 18.282], [8.786, 7.409, 21.911], [3.493, 9.162, 23.862], [8.787, 0.41, 21.912], [0.685, 2.165, 23.916], [1.02, 9.163, 18.684], [2.354, 9.139, 20.281], [1.115, 5.754, 18.437], [6.259, 0.417, 22.103], [3.534, 3.911, 21.905], [1.006, 3.914, 22.1], [4.787, 7.414, 23.49], [7.587, 7.398, 18.239], [7.375, 9.165, 22.396], [2.121, 2.165, 22.388], [7.603, 9.131, 20.196], [5.933, 2.164, 23.917], [4.86, 9.303, 19.716], [7.641, 5.704, 20.291], [10.13, 2.154, 19.922], [4.786, 0.413, 23.489], [10.039, 3.914, 23.494], [1.091, 2.072, 18.47], [2.384, 2.15, 20.253], [1.008, 7.414, 22.102], [6.26, 7.416, 22.105], [3.732, 3.911, 19.739], [4.787, 3.914, 23.489], [5.933, 5.664, 23.917], [10.36, 7.544, 18.168], [6.294, 9.045, 18.333], [5.197, 9.743, 16.771], [7.373, 2.165, 22.395], [3.492, 2.162, 23.859], [3.494, 5.666, 23.86], [0.686, 5.663, 23.915], [10.039, 7.413, 23.494], [10.296, 0.308, 18.194], [8.986, 7.447, 19.751], [3.536, 7.41, 21.904], [5.138, 4.091, 18.206], [10.13, 9.176, 20.127], [8.784, 3.913, 21.912], [7.374, 5.665, 22.397], [5.933, 9.166, 23.916], [3.619, 0.413, 19.836], [9.183, 3.532, 15.324], [1.102, 2.325, 16.425], [0.866, 2.635, 9.953], [3.705, 2.783, 15.747], [6.401, 5.19, 11.962], [8.449, 0.967, 15.58], [1.008, 5.503, 16.359], [0.145, 3.848, 16.211], [3.593, 5.126, 13.234], [4.172, 2.05, 9.789], [3.782, 0.365, 14.617], [0.798, 7.794, 15.038], [3.948, 6.133, 15.404], [3.008, 8.531, 15.653], [3.498, 0.958, 12.847], [7.008, 4.38, 15.328]]}, "structure_after_r2SCAN": {"cell_angstrom": [10.5, 10.5, 29.0], "elements": "O O O Si O O Si O O Si Si Si O O Si Si O Si O Si O Si Si Si O O Si O Si O O O Si Si O O Si O O Si O O Si O O O O O O O O O O Si O Si Si O O Si O O O O O O O O Si O O O O Hf Hf O O O O O O O O Hf Hf O O Hf O O O Hf O O O O Hf Hf O O O O Hf O Hf O O O Hf O Hf Hf O O O O O Hf Hf Hf O O O Hf Hf O O Hf O Hf O O O Hf O Hf O O O O Hf O Hf O O O Tl O Tl O Ti O Tl O Tl Tl O Ti Tl", "tags": "011011110011110001000010000011011101011110111101000011001110011110001010212112212221211212111111112222111222212212111221122122111222221121122211111111111111111", "positions_angstrom": [[9.99, 1.163, 5.28], [6.87, 0.99, 10.686], [5.237, 8.774, 14.338], [6.334, 0.602, 7.07], [10.287, 8.11, 9.186], [6.3, 2.637, 16.122], [7.634, 4.104, 11.731], [0.55, 9.35, 11.251], [8.33, 4.993, 7.772], [7.31, 4.896, 9.036], [0.19, 1.475, 9.053], [3.749, 7.537, 9.263], [8.421, 9.282, 10.51], [2.437, 0.587, 11.225], [10.016, 8.405, 7.66], [2.273, 7.023, 6.89], [2.165, 5.665, 5.992], [6.045, 6.576, 11.094], [5.89, 4.426, 8.356], [10.462, 2.546, 6.069], [2.137, 4.033, 8.061], [7.879, 7.685, 5.846], [2.58, 4.306, 12.376], [8.198, 4.75, 6.155], [9.816, 9.944, 7.159], [5.176, 10.099, 6.518], [4.969, 8.501, 6.74], [7.59, 0.715, 6.051], [6.529, 1.389, 12.21], [7.07, 6.328, 9.799], [8.616, 7.689, 7.284], [5.023, 1.971, 12.247], [10.37, 5.508, 11.518], [9.829, 8.447, 10.684], [2.608, 6.528, 8.415], [7.685, 3.772, 10.124], [9.007, 10.452, 5.834], [2.564, 2.726, 12.87], [2.749, 4.229, 10.678], [7.904, 0.166, 9.785], [4.435, 9.903, 12.099], [3.49, 7.952, 6.295], [4.123, 9.611, 15.287], [9.846, 7.072, 11.536], [9.229, 1.054, 9.575], [6.77, 10.496, 13.036], [8.546, 9.016, 5.083], [9.077, 4.708, 12.063], [6.987, 0.029, 8.434], [0.841, 7.789, 6.939], [8.214, 6.169, 5.312], [1.482, 3.083, 5.708], [4.549, 6.714, 10.412], [5.671, 9.218, 12.842], [6.249, 7.796, 6.002], [5.566, 3.624, 6.957], [1.536, 4.078, 9.6], [2.074, 0.716, 18.05], [1.188, 0.185, 9.034], [2.477, 4.132, 6.476], [10.492, 2.224, 7.652], [7.436, 2.715, 12.564], [6.273, 7.906, 12.014], [2.813, 8.744, 9.834], [1.078, 5.07, 12.495], [5.664, 2.043, 7.27], [4.088, 3.887, 6.329], [4.992, 8.235, 8.328], [1.802, 9.912, 10.355], [6.736, 4.058, 5.908], [0.363, 5.163, 9.98], [9.41, 3.754, 5.725], [3.244, 0.783, 21.662], [8.615, 0.784, 19.514], [1.831, 6.039, 22.146], [10.03, 4.241, 17.827], [2.06, 7.826, 18.099], [8.452, 2.541, 23.626], [8.454, 9.537, 23.627], [2.055, 4.28, 18.106], [0.716, 0.79, 21.861], [5.967, 4.291, 21.862], [0.394, 9.54, 23.673], [6.034, 6.061, 18.523], [9.748, 0.789, 23.254], [9.871, 6.033, 19.651], [2.116, 6.042, 19.951], [1.832, 9.539, 22.147], [7.401, 4.451, 18.052], [8.453, 6.041, 23.629], [4.844, 7.639, 18.02], [8.76, 4.282, 19.55], [7.346, 2.59, 19.944], [7.117, 0.758, 18.08], [4.613, 6.018, 19.94], [4.542, 2.29, 19.158], [3.459, 7.763, 19.531], [6.218, 2.748, 18.05], [8.495, 7.784, 21.669], [3.202, 9.537, 23.62], [8.496, 0.785, 21.67], [0.393, 2.54, 23.674], [0.743, 9.537, 18.456], [2.066, 9.514, 20.041], [0.849, 6.13, 18.219], [5.968, 0.792, 21.861], [3.242, 4.287, 21.663], [0.714, 4.289, 21.858], [4.495, 7.789, 23.248], [7.334, 7.754, 18.013], [7.084, 9.541, 22.154], [1.83, 2.541, 22.146], [7.324, 9.498, 19.966], [5.641, 2.54, 23.675], [4.582, 9.671, 19.505], [7.366, 6.073, 20.056], [9.853, 2.532, 19.692], [4.495, 0.789, 23.247], [9.748, 4.289, 23.252], [0.817, 2.432, 18.234], [2.107, 2.519, 20.001], [0.717, 7.789, 21.86], [5.968, 7.791, 21.863], [3.452, 4.268, 19.492], [4.495, 4.289, 23.247], [5.642, 6.039, 23.675], [10.092, 7.909, 17.935], [6.061, 9.395, 18.167], [4.977, 10.054, 16.594], [7.082, 2.541, 22.153], [3.2, 2.538, 23.617], [3.202, 6.041, 23.618], [0.395, 6.038, 23.673], [9.747, 7.789, 23.252], [10.021, 0.691, 17.966], [8.721, 7.806, 19.517], [3.244, 7.785, 21.662], [4.879, 4.447, 17.982], [9.848, 9.548, 19.886], [8.492, 4.288, 21.67], [7.083, 6.04, 22.155], [5.642, 9.542, 23.674], [3.34, 0.773, 19.596], [8.974, 4.0, 15.076], [0.84, 2.667, 16.194], [0.868, 2.63, 9.946], [3.538, 2.958, 15.58], [6.43, 5.21, 11.956], [8.293, 1.354, 15.384], [0.774, 5.892, 16.132], [-0.069, 4.223, 15.979], [3.642, 5.164, 13.141], [4.144, 2.038, 9.74], [3.673, 0.486, 14.448], [0.527, 8.114, 14.945], [3.656, 6.31, 15.365], [2.822, 8.708, 15.452], [3.473, 1.034, 12.72], [6.807, 4.853, 15.227]]}, "run_times": ["melt and quench of 2 cells with the learned potential PET-MAD, 64 runs (159 atoms): 1,997 to 5,311 s each on 4 vCPUs (AMD EPYC, Intel Xeon).", "r²SCAN relaxation, 125 runs (159 atoms): 112 to 1,273 s each on 16 vCPUs (AMD EPYC, Intel Xeon).", "HSE06 single point, 4 runs (159 atoms): 459 to 720 s each on 16 vCPUs (AMD EPYC)."]}